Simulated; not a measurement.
{"formula": "TaP", "space_group": "I4_1md", "property": "plasma frequency and Fermi velocity", "method": {"name": "r²SCAN", "program": "The DFT code and BoltzTraP2 26.3.1", "known_error": "In our tests on 28 metals, its plasma frequencies missed the measured ones by 13% in the median and were mostly too high, most of all in the magnets Fe and FeSn, at 1.7 and 2.6 times the measured."}, "caution": "Some of these results are doubtful; see the notes after them.", "values": {"plasma_frequency_eV": null, "rms_fermi_velocity_1e5_m_per_s": null, "resistivity_times_mean_free_path_1e-16_ohm_m2": null}, "structure": {"cell": {"a": 3.324, "c": 11.391}, "sites": [["Ta", "4a", 0, 0, 0], ["P", "4a", 0, 0, 0.4168]], "relaxed_in": "r²SCAN", "starting_structure": "a calculated one from the Materials Project"}, "ground_state": {"method": "r²SCAN", "program": "dft", "energy_above_hull_meV_per_atom": 0, "magnetic_order": "none"}, "notes_on_the_results": {"notes": ["BoltzTraP2 interpolated the bands from 1885 irreducible k-points. The sums over the Fermi surface are at 300 K, without spin–orbit coupling. The plasma frequency is Drude's, unscreened. All electrons are taken to have one mean free path λ, which isn't calculated. Correlations that make electrons heavier are left out. The figures below failed a check, so they are only a guide, and aren't given as values.", "The plasma frequency is 1.45 eV in the ab plane and 0.76 along c, with a root mean square of 1.26. The root-mean-square velocity is 5.22 × 10⁵ m/s.", "The resistivity times λ is 136 × 10⁻¹⁶ Ω m² in the ab plane and 371 along c, with a harmonic mean of 172.", "These figures aren't settled: between the two densest k-meshes that were used, the lowest, the middle and the highest plasma frequency differ by 0.12, 0.19 and 0.19 eV, and their root mean square by 13%.", "A check of the slopes at some points suggests that the interpolation makes the plasma frequency about 3% too low.", "The remaining notes are on the crystal's structure and ground state.", "The ground state's bands, in r²SCAN, touch or overlap only slightly, and that functional can close a real gap."]}, "run_times": {"this_property": ["r²SCAN single point with band energies, 6 runs (4 atoms, 800 k-points): from 7 s (bands at 108 k-points) to 20 s (bands at 320 k-points) on 4 vCPUs, summing to 78 s.", "r²SCAN single point with band energies (4 atoms, 800 k-points, bands at 1,885 k-points): 11 s on 16 vCPUs (AMD EPYC).", "BoltzTraP2, band interpolation and Boltzmann transport, 4 runs (4 atoms): from 4 s (2 bands, 108 irreducible k-points) to 27 s (3 bands, 1,885 irreducible k-points) on 4 vCPUs (Intel Xeon), summing to 41 s.", "Together these used 11 vCPU-minutes."]}}